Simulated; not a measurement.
{"formula": "AgMoTeO6", "space_group": "P-31c", "property": "a calculation that gave no result", "of": {"calculation": "magnetocrystalline anisotropy", "settings": {"functional": "r2SCAN", "self-consistent": false}}, "method": {"name": "magnetocrystalline anisotropy, for the crystal as relaxed in r²SCAN", "program": "dft"}, "notes": ["The remaining notes are on the crystal's structure and ground state.", "r²SCAN can choose the wrong magnetic order, or give one to a crystal that really has none."], "caution": "The crystal's structure or ground state is in some doubt; see the notes after the results.", "structure": {"cell": {"a": 5.282, "c": 10.011}, "sites": [["Ag", "2b", 0, 0, 0], ["Mo", "2c", "1/3", "2/3", 0.25], ["Te", "2d", "2/3", "1/3", 0.25], ["O", "12i", 0.0016, 0.391, 0.6415]], "relaxed_in": "r²SCAN", "starting_structure": "a calculated one from the Alexandria database"}, "ground_state": {"method": "r²SCAN", "program": "dft", "energy_above_hull_meV_per_atom": 118, "magnetic_order": "antiferromagnetic", "kind_of_order_is_decided_in_this_method": false}, "notes_on_the_results": {"notes": ["The anisotropy is not settled, since second variation couldn't be solved, and self-consistent runs alone aren't made for an order of so low a symmetry. The finest k-mesh has 45 points, with a smearing of 0.05 eV.", "The remaining notes are on the crystal's structure and ground state.", "The magnetic order is undecided, since the states that were compared may fill their orbitals differently.", "In its magnetic order, a distortion shifts atoms by up to 0.02 Å, which is averaged out in the structure that is given.", "Without a U, the gap in r²SCAN of a compound with moments on an open d shell can be several times too narrow."]}, "run_times": {"this_calculation": ["r²SCAN single point with force-theorem magnetic anisotropy, stopped by an error (36 atoms, 45 k-points, spin-polarised): 97 s on 16 vCPUs (AMD EPYC).", "r²SCAN single point (36 atoms, 45 k-points, spin-polarised): 32 s on 16 vCPUs (AMD EPYC).", "pymatgen, Ewald sums of magnetic dipoles: 2 s on 4 vCPUs (AMD EPYC).", "Together these used 35 vCPU-minutes."]}}